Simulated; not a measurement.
{"formula": "Li3AlF6", "space_group": "Pna2_1", "property": "point defect", "of": {"defect": "Ti on Al's site"}, "method": {"name": "r²SCAN supercell at one k-point, searched from several starting structures in PBEsol, corrected for its size, and set against HSE06's band edges", "program": "VASP 6.6.1, with our DFT code for the band edges and the permittivity, and pydefect 0.10.1 for the correction", "known_error": "Twenty-nine levels of Ti to Cu, nearly all in tetrahedral semiconductors, were 0.2 eV from measured ones on average, but both in gaps of over 3.5 eV were 0.8 too high; formation energies were 0.5 eV off for Schottky and Frenkel pairs, nearly all in halides, and a like calculation of neutral oxygen vacancies was 0.8 eV off."}, "notes": ["Charges from +1 to −3 were calculated, in a supercell of 80 atoms whose images lie 9.5 Å apart. There, at one mean-value k-point, away from Γ, VASP relaxed 25 defect structures with PBEsol, and then, with r²SCAN, the best at each charge that the defect held. A relaxation stops, often at its first step in the second functional, once it is predicted to gain under 4 meV more in the first or 8 meV in the second, and that gain is counted. One that runs out of steps may have up to 50 meV left. The size correction (after Kumagai and Oba) uses a static permittivity of 6.8 to 7.7 by axis.", "Each charge's spin was chosen at a k-point that splits degenerate levels, and in PBEsol unless another came close there, so a higher one may be the true one. Only the nearest neighbours are listed, so longer bonds may be left out.", "The remaining notes are on the crystal's structure and ground state.", "The gap of a halide in r²SCAN is typically 25 to 35% too narrow, by our tests."], "caution": "Some of these results are doubtful; see the notes after them.", "values": {"stable_charges": null, "transition_levels": null}, "structure": {"cell": {"a": 9.433, "b": 8.188, "c": 4.853}, "sites": [["Li", "4a", 0.1041, 0.0474, 0], ["Li", "4a", 0.1253, 0.6452, 0.4892], ["Li", "4a", 0.1464, 0.4517, 0.994], ["Al", "4a", 0.1285, 0.2597, 0.496], ["F", "4a", 0.0127, 0.4101, 0.6645], ["F", "4a", 0.0241, 0.257, 0.1847], ["F", "4a", 0.0279, 0.0971, 0.6445], ["F", "4a", 0.2255, 0.4334, 0.356], ["F", "4a", 0.237, 0.2659, 0.8009], ["F", "4a", 0.2458, 0.1173, 0.3221]], "relaxed_in": "r²SCAN", "starting_structure": "a calculated one from the Materials Project"}, "ground_state": {"method": "r²SCAN", "program": "our DFT code", "energy_above_hull_meV_per_atom": 0, "magnetic_order": "none"}, "notes_on_the_results": {"notes": ["The band edges are HSE06's, by our DFT code, 10.7 eV apart. Aligned by the mean electrostatic potential, HSE06's valence-band top lies 1.13 eV below r²SCAN's, and its conduction-band bottom 0.28 eV above r²SCAN's, whose gap is 9.29 eV with the supercell's settings. Unless it is said below, a deep level stays put while those edges move, so its depth changes by that edge's shift.", "The defect's levels aren't settled, since at a charge of −3 the whole cell rearranged. Started from the same rearrangement, the perfect supercell gains nothing that matters in PBEsol, so the rearrangement is the defect's own, and reaches too far for this cell.", "The study goes on without counting those runs of the defect, so none of the numbers below is settled. As the Fermi level rises through the gap, the defect's charge goes from +1 to 0, then −1, then −2. (+1/0) lies 5.54 eV above the valence-band top and 5.15 eV below the conduction-band bottom. (0/−1) lies 8.39 eV above the valence-band top and 2.31 eV below the conduction-band bottom. (−1/−2) lies 10.55 eV above the valence-band top and 0.14 eV below the conduction-band bottom. A missing state could only deepen the donor level.", "At a charge of +1, it has 6 F at 1.86 to 1.90 Å, where Al had 6 F at 1.79 to 1.84 Å. At a charge of 0, with one unpaired electron and 94% of the atoms' spin on one Ti, it has 6 F at 1.91 to 2.01 Å, where Al had 6 F at 1.79 to 1.84 Å. At a charge of −1, with two unpaired electrons and 97% of the atoms' spin on one Ti, it has 6 F at 2.04 to 2.10 Å, where Al had 6 F at 1.79 to 1.84 Å. At a charge of −2, with three unpaired electrons and 91% of the atoms' spin on one Ti, it has 6 F at 2.11 to 2.19 Å, where Al had 6 F at 1.79 to 1.84 Å, and one F atom has moved 0.9 Å away from the defect's site.", "Formation energy, not settled: 0.19 eV with the Fermi level in mid-gap (−5.16 eV at the valence-band top and −2.07 eV at the conduction-band bottom), under the conditions of growth that favour the defect most, with chemical potentials, counted from the elements at 0 K, of −0.14 eV for Ti and −1.18 eV for Al, in equilibrium with solid LiF from the Materials Project and solid LiTiF₄ (structure by analogy). Where the energy is below zero, the defect would form until it had moved the Fermi level.", "At a charge of 0 the defect can capture a hole from the valence-band top, which frees 5.54 eV. Its luminescence isn't settled, since its levels aren't, so these numbers are only for information. The atoms then move, by 1.6 amu^½ Å in mass-weighted distance, and give 1.78 eV to phonons, so the emission peaks at 3.77 eV. Of that relaxation, 0.78 eV is the correction for the cell's size, mostly for the ions' polarisation beyond it. The motion and its forces are only those within the cell. By the forces that set off that motion, the phonons' mean energy is 70 meV, and so the Huang–Rhys factor is 25. That makes the band 0.83 eV wide at half its height in the cold, and 0.89 eV at 300 K. The two states' parabolas cross 2.0 eV up, which is the classical barrier to capture without light. Any error in HSE06's gap passes into these energies.", "At a charge of −3 at least one starting structure didn't settle, or rearranged the whole cell, and is left out. Where Ti has a partly filled d or f shell, its levels are less sure, since r²SCAN misplaces such a shell. That near the conduction-band bottom, and at so high a charge, (−1/−2) may not lie in the gap at all, given the error of the correction for the cell's size.", "These further numbers aren't settled. Another state at a charge of −3 isn't counted, since the whole cell rearranged. If it is counted, then by r²SCAN's own states, at +1, 0, −1, −2 and −3, the uncounted state at a charge of −3 misses being stable by 0.72 eV.", "Another form of this crystal is 2 meV per atom lower, so this one may be unstable to a distortion that this supercell can't hold."]}, "run_times": {"this_property": ["Our DFT code, r²SCAN single point (40 atoms, 45 k-points): 24 s on 4 vCPUs (Intel Xeon).", "Our DFT code, HSE06 single point (40 atoms, 16 k-points): 1.8 min on 16 vCPUs (AMD EPYC).", "Our DFT code, r²SCAN single point with band energies (40 atoms, 54 k-points, bands at 4 k-points): 10 s on 16 vCPUs (AMD EPYC).", "Our DFT code, r²SCAN DFPT Γ-point phonons, permittivity and Born charges with their ground state (40 atoms, 45 k-points, further k-points of its own for the field's response): 2.6 min on 16 vCPUs (AMD EPYC).", "pydefect, finite-size charge corrections, 29 runs: 2 to 3 s each on 4 vCPUs, summing to 62 s.", "Its runs, timed or not, include those on the perfect crystal, and any on an element, but not those behind its hull of competing phases."]}}